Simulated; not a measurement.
{"formula": "RbAu4In2", "space_group": "I4/mcm", "property": "plasma frequency and Fermi velocity", "method": {"name": "r²SCAN", "program": "The DFT code and BoltzTraP2 26.3.1", "known_error": "In our tests on 28 metals, its plasma frequencies missed the measured ones by 13% in the median and were mostly too high, most of all in the magnets Fe and FeSn, at 1.7 and 2.6 times the measured."}, "notes": ["BoltzTraP2 interpolated the bands from 7576 irreducible k-points. The sums over the Fermi surface are at 300 K, without spin–orbit coupling. The plasma frequency is Drude's, unscreened. All electrons are taken to have one mean free path λ, which isn't calculated. Correlations that make electrons heavier are left out."], "values": {"plasma_frequency_eV": 4.79, "rms_fermi_velocity_1e5_m_per_s": 8.4, "resistivity_times_mean_free_path_1e-16_ohm_m2": 19.4, "lowest_plasma_frequency_eV": 3.84, "highest_plasma_frequency_eV": 6.28, "resistivity_times_mean_free_path_along_best_axis_1e-16_ohm_m2": 11.9, "resistivity_times_mean_free_path_along_worst_axis_1e-16_ohm_m2": 28.5}, "structure": {"cell": {"a": 8.911, "c": 8.351}, "sites": [["Rb", "4a", 0, 0, 0.25], ["Au", "16l", 0.1523, 0.6523, 0.165], ["In", "8h", 0.359, 0.859, 0]], "relaxed_in": "r²SCAN", "starting_structure": "a measured one from the Crystallography Open Database"}, "ground_state": {"method": "r²SCAN", "program": "dft", "energy_above_hull_meV_per_atom": 2, "magnetic_order": "none"}, "notes_on_the_results": {"notes": ["The plasma frequency is 3.84 eV in the ab plane and 6.28 along c, with a root mean square of 4.79. On their own k-mesh, these sums have 0.29 states per eV and atom at the Fermi level.", "The resistivity times λ is 28.5 × 10⁻¹⁶ Ω m² in the ab plane and 11.9 along c, with a harmonic mean of 19.4."]}, "run_times": {"this_property": ["r²SCAN single point with band energies, 25 runs (14 atoms, 192 k-points): from 12 s (bands at 30 k-points) to 1.8 min (bands at 842 k-points) on 16 vCPUs (AMD EPYC), summing to 24 min.", "BoltzTraP2, band interpolation and Boltzmann transport, 6 runs (14 atoms): from 7 s (5 bands, 75 irreducible k-points) to 96 s (6 bands, 2,844 irreducible k-points) on 4 vCPUs (AMD EPYC), summing to 2.5 min.", "BoltzTraP2, band interpolation and Boltzmann transport (14 atoms, 6 bands, 7,576 irreducible k-points): 4.9 min on 32 vCPUs (Intel Xeon).", "Together these used 9.2 vCPU-hours."]}}